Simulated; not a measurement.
{"formula": "Ca2MnAlO5", "space_group": "Ima2", "property": "magnetic ground state among collinear orders", "method": {"name": "r²SCAN+U (U = 1.7 eV on Mn)", "program": "dft", "known_error": "On oxides and halides with a U in our tests, it told rightly whether a magnet has a net moment or is an antiferromagnet in 158 of 184, missed measured ordered moments by 0.3 μB on average, and gave an order to 10 of 11 that really have none. Its competing phases and elements may have used any of our builds. Put on one zero, their energies agreed within 0.13 meV per atom in nine of ten, but about one magnetic run in fifty ended in another state."}, "notes": ["The moments are spins alone, and a site's is that within a sphere whose radius is about 0.4 of its atom's shortest bond.", "The polarisation is averaged over about 0.1 eV."], "caution": "Some of these results are doubtful; see the notes after them.", "values": {"magnetic_order": "ferromagnetic", "kind_of_order_is_decided_in_this_method": false, "net_moment_μB_per_formula_unit": 4.0, "magnetisation_T": 0.43, "site_moments_μB": {"Mn": 3.36}, "spin_polarisation_at_fermi_level_percent": 100, "whole_band_gap_of_the_insulating_spin_eV": 3.65, "list_of_orders": [{"order": "parallel spins", "energy_meV_per_magnetic_atom": 0}, {"order": "spins opposed in none of the Mn–Mn pairs at 3.83 Å and half at 7.34 Å", "energy_meV_per_magnetic_atom": 5.1}, {"order": "spins opposed in none of the Mn–Mn pairs at 3.83 Å and all at 7.34 Å", "energy_meV_per_magnetic_atom": 13.2}, {"order": "spins opposed in half of the Mn–Mn pairs at 3.83 Å and all at 7.34 Å", "energy_meV_per_magnetic_atom": 32}, {"order": "spins opposed in all of the Mn–Mn pairs at 3.83 Å and all at 7.34 Å", "energy_meV_per_magnetic_atom": 46}]}, "structure": {"cell": {"a": 14.712, "b": 5.544, "c": 5.279}, "sites": [["Ca", "8c", 0.111, 0.0291, 0], ["Mn", "4a", 0, 0, 0.4901], ["Al", "4b", 0.25, 0.5733, 0.0306], ["O", "4b", 0.25, 0.6441, 0.3641], ["O", "8c", 0.0135, 0.7465, 0.2417], ["O", "8c", 0.148, 0.0709, 0.4602]], "relaxed_in": "r²SCAN+U (U = 1.7 eV on Mn)", "starting_structure": "a measured one from the Crystallography Open Database"}, "ground_state": {"method": "r²SCAN+U", "program": "dft", "energy_above_hull_meV_per_atom": 3}, "notes_on_the_results": {"notes": ["By their coarse meshes of k-points, the list's energies can be several meV off.", "The pairs that O bridges at over 140° are Mn–O–Mn at 3.83 Å (168°).", "This is the lowest state found from nine collinear starts. The list's distances and energies, per Mn, are from rougher runs with fewer k-points, on the structure relaxed from parallel spins. With the two compared states relaxed and with the full k-points, the best other state (spins opposed in all of the pairs at 3.83 Å and all at 7.34 Å) lies 4.6 meV per Mn higher. The gap depends on the magnetic order: on the k-points of the final runs in r²SCAN+U, an order with opposed spins at +4.6 meV per Mn has a gap of about 1.3 eV, where the given order has none. The list leaves out further states, from +32 up.", "The best other state, which lay at +46 meV per Mn in the rougher runs, has relaxed into a structure that differs from the ground state's by a strain of up to 2.0% and shifts of up to 0.03 Å. A start with parallel spins that is relaxed from there reaches no clearly lower form.", "The electrons with a U may settle in several states, and this is the lowest that a search found in this cell.", "It is a half-metal, with its gap in the minority spin.", "The crystal comes out as a metal with its U, which suits insulators: a U favours moments, and an order of charges or orbitals that would open a gap can be missed."]}}